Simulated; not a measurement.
{"formula": "Cu2CoSnS4", "space_group": "I-42m", "property": "the electronic and static permittivities, Born charges and optical vibrations at Γ", "method": {"name": "the dielectric response, starting from the crystal as relaxed in PBE+U (U = 3.32 eV on Co)", "program": "our DFT code", "run_in": "PBE+U", "as_run": ["Our DFT code calculated the response to a field and the vibrations at Γ by perturbation theory in PBE+U, for the relaxed crystal, in its magnetic order and averaged over that order's domains. The k-mesh may be coarse for the vibrations. It wasn't refined further, since a small error in their forces would change the static permittivity by under 4%."], "by_quantity": ["birefringence: PBE+U, of the electrons alone, at long wavelengths; in size", "refractive index: PBE+U, of the electrons alone, at long wavelengths"], "in_general": "Perturbation theory gives the electronic permittivity and, except in most magnets, the Born charges. Where it can't take the ground state's functional, another stands in. Harmonic vibrations give the ions' part. Against measurements, r²SCAN's electronic permittivity was typically 5% off (HSE06's 2%), at worst 31% high or 66% low, and the top frequency 3%. Across 120 crystals, r²SCAN's static permittivity was typically 4% off below 20, and 21% above. Our DFT code gives the electrons' response and force constants. A repeat uses VASP. Our own scripts take slopes where runs give only forces or Berry phases, impose symmetry and sum rules, find the modes, and apply Gonze and Lee's formulas.", "caveats": ["In our tests r²SCAN's ε∞ was 7% above measurement in GaAs, but 29% in Cu₂O, whose band edge has d states."]}, "caution": "Some of these results are doubtful; see the notes after them.", "structure": {"cell": {"a": 5.449, "c": 10.856}, "sites": [["Cu", "4d", 0, 0.5, 0.25], ["Co", "2a", 0, 0, 0], ["Sn", "2b", 0, 0, 0.5], ["S", "8i", 0.2392, 0.2392, 0.1329]], "relaxed_in": "PBE+U (U = 3.32 eV on Co)", "starting_structure": "a measured one from the Crystallography Open Database"}, "values": {"electronic_permittivity": 12.36, "static_permittivity": 14.5, "refractive_index": 3.515, "birefringence": 0.157, "lowest_optical_vibration_at_Γ_in_cm⁻¹": 79, "highest_vibration_at_Γ_without_the_longitudinal_shift_in_cm⁻¹": 325, "highest_vibration_at_Γ_with_the_longitudinal_shift_in_cm⁻¹": 327}, "notes_on_the_results": {"notes": ["Our DFT code calculated the response to a field and the vibrations at Γ by perturbation theory in PBE+U, for the relaxed crystal, in its magnetic order and averaged over that order's domains. The k-mesh may be coarse for the vibrations. It wasn't refined further, since a small error in their forces would change the static permittivity by under 4%.", "Electronic permittivity ε∞, with the ions held: 11.99 in the plane of a and b and 13.10 along c, with a mean of 12.36. Well below the gap and above the vibrations, the mean gives a refractive index of 3.515, and the birefringence is 0.157, with the higher index for a field along c. In PBE+U, whose gaps are usually too narrow, the least direct gap is only 0.42 eV, so the index and the figures that follow from it may be too large. In our tests r²SCAN's ε∞ was 7% above measurement in GaAs, but 29% in Cu₂O, whose band edge has d states.", "Born charges in e, as means over directions: Cu +0.78, Co +1.51 (principal values +1.06, +1.74 and +1.74), Sn +3.13, S −1.55 (principal values −2.44, −1.29 and −0.93).", "Static permittivity, with the ions free and the cell held: 14.5 in the plane of a and b and 14.5 along c, with a mean of 14.5. Of the 2.14 that the ions add to the mean, 0.60 comes from the vibration at 241 cm⁻¹ (kinetic energy 73% S and 21% Cu), 0.51 from that at 312 cm⁻¹ (83% S and 16% Sn) and 0.42 from that at 286 cm⁻¹ (78% S and 19% Co). The polar vibrations' mean frequency, weighted by what each adds and taken over inverse squares, is 239 cm⁻¹. That leaves out those under 107 cm⁻¹, which together add only 0.08.", "Optical vibrations at Γ, without the longitudinal shift, in cm⁻¹: 79* (×2), 82, 104* (×2), 107*, 151*, 161* (×2), 241* (×2), 270, 275, 286* (×2), 289, 296, 298*, 312* (×2), 325*. Those marked * are infrared-active. The lowest one's kinetic energy is 49% Cu, 27% Sn and 15% S, and the highest one's 86% S. With the field that a long polar wave brings, the highest frequency in any direction is 327 cm⁻¹."], "on_the_method": {"caveats": ["In PBE+U, whose gaps are usually too narrow, the least direct gap is only 0.42 eV, so the index and the figures that follow from it may be too large."]}}, "run_times": {"this_calculation": ["Our DFT code, PBE+U DFPT Γ-point phonons, permittivity and Born charges with their ground state (16 atoms, 120 k-points, spin-polarised): 32 min on 32 vCPUs (AMD EPYC)."]}}